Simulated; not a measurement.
{"material": "amorphous Nb₀.₇Pr₀.₃O₁.₆N₀.₄ on GaN", "family": "amorphous insulators on GaN and silicon carbide", "design": {"channel": "GaN", "host": "Nb", "guest": "Pr", "share": 0.3, "nitrogen": 0.2}, "what": "one periodic stack of amorphous Nb₀.₇Pr₀.₃O₁.₆N₀.₄ and GaN(0001), with two interfaces", "formula": "Ga120Nb25Pr11H18N136O64", "method": "Quenched from the melt with the learned potential PET-MAD, and partly relaxed in r²SCAN (our DFT code) with the channel's inner planes held. The barriers use this stack's line-up, HSE06 edges for the channel, and dielectric-dependent PBE0 edges for the vibrating glass. The channel is two mirrored halves, whose backs are capped with hydrogen and face each other across a gap.", "check_against_measurements": {"summary": "Barriers for holes were compared with 18 photoemission values from three groups, mostly of simple oxides on GaN. A change of insulator within one group's values was 0.63 eV off, against 1.03 eV for predicting no change, but among the metal oxides alone it was hardly better than predicting no change. Barriers for electrons failed the same check (1.6 eV off, no better than no change), and oxynitrides, the interface's own dipole and the other properties are unchecked.", "properties": {"barrier for holes": {"bar": "missed, with an error in a change of 0.63 eV, where 0.5 was allowed and predicting no change gives 1.03", "least_change_taken_as_resolved": "0.65 eV"}}, "failed": {"barrier for electrons": "an error in a change of 1.63 eV, against a bar of 0.50 and 1.60 for predicting no change"}}, "known_limit": "Against 12 measured cases on GaN and SiC, ten of this method's conduction edges were within about 0.8 eV, as often high as low. MgO's was about 3 eV too low, and that of an oxide of Al and Ti 1.5 eV too high. So a change in the barrier for electrons between insulators was no better than predicting none. Where our DFT code holds a lanthanide's 4f shell in the core, it uses pslibrary's PAW files with an added f projector. That projector was set by agreement with VASP, so a repeat in VASP isn't wholly independent.", "caveats": ["The learned potential treated Pr as La. DFT has Pr with its 4f shell in the core, so the edges leave out any 4f levels.", "By our own rule, a cell is partly crystallised if its cations' strongest Bragg peak is over half a perfect crystal's. Glassy ones have 0.15 to 0.4 of it, and some lie between.", "The hybrid's gaps of these glasses can miss those of real films by about 2 eV either way. Silica's is 9.9 eV against a measured 8.9 (Afanas'ev and Stesmans, 2000), and MgO's barriers on GaN are 2.3 eV for holes and 0.1 for electrons, against a measured 1.2 and 2.8 (Supardan and colleagues, 2019)."], "quench_ps": 13.8, "partly_crystallised": false, "strongest_bragg_peak_of_the_cations": 0.262, "barriers_ev": {"electrons": 0.196, "holes": 0.533}, "r2scan_gap_at_one_k_point_ev": 2.057, "largest_force_left_ev_angstrom": 0.364, "structure_from_learned_potential": {"lattice_angstrom": [[9.567, 5.524, 0.0], [-9.567, 5.524, 0.0], [0.0, 0.0, 47.837]], "sites_fractional": [["Ga", 0.9997, 0.4991, 0.5865], ["Ga", 0.1643, 0.8327, 0.586], ["Ga", 0.9996, 0.9986, 0.5863], ["Ga", 0.1655, 0.3327, 0.5861], ["Ga", 0.332, 0.6674, 0.5846], ["Ga", 0.3345, 0.1645, 0.5871], ["Ga", 0.5008, 0.4999, 0.5849], ["Ga", 0.6672, 0.8342, 0.5853], ["Ga", 0.5017, 0.9979, 0.5842], ["Ga", 0.6671, 0.3326, 0.587], ["Ga", 0.8305, 0.6682, 0.588], ["Ga", 0.8382, 0.1683, 0.5865], ["N", 0.1658, 0.668, 0.5728], ["N", 0.3336, 0.9984, 0.5729], ["N", 0.1684, 0.1654, 0.5738], ["N", 0.3323, 0.499, 0.5723], ["N", 0.5005, 0.8321, 0.5724], ["N", 0.4996, 0.3311, 0.5736], ["N", 0.6655, 0.6667, 0.5727], ["N", 0.8352, 0.0012, 0.5728], ["N", 0.6706, 0.1675, 0.5735], ["N", 0.8301, 0.5007, 0.5739], ["N", 0.9975, 0.8324, 0.5729], ["N", 0.0011, 0.3339, 0.5724], ["Ga", 0.1662, 0.6668, 0.5321], ["Ga", 0.3328, 0.9997, 0.5321], ["Ga", 0.167, 0.1664, 0.5325], ["Ga", 0.3329, 0.4995, 0.5318], ["Ga", 0.5003, 0.8329, 0.5316], ["Ga", 0.4999, 0.3326, 0.5324], ["Ga", 0.6672, 0.6668, 0.5321], ["Ga", 0.834, 0.0006, 0.5321], ["Ga", 0.6681, 0.1675, 0.5323], ["Ga", 0.8328, 0.5005, 0.5328], ["Ga", 0.9992, 0.8329, 0.5323], ["Ga", 0.0002, 0.3336, 0.5321], ["N", 0.0, 0.5, 0.5188], ["N", 0.1667, 0.8333, 0.5188], ["N", 0.0, 0.0, 0.5188], ["N", 0.1667, 0.3333, 0.5188], ["N", 0.3333, 0.6667, 0.5188], ["N", 0.3333, 0.1667, 0.5188], ["N", 0.5, 0.5, 0.5188], ["N", 0.6667, 0.8333, 0.5188], ["N", 0.5, 0.0, 0.5188], ["N", 0.6667, 0.3333, 0.5188], ["N", 0.8333, 0.6667, 0.5188], ["N", 0.8333, 0.1667, 0.5188], ["Ga", 0.0, 0.5, 0.4779], ["Ga", 0.1667, 0.8333, 0.4779], ["Ga", 0.0, 0.0, 0.4779], ["Ga", 0.1667, 0.3333, 0.4779], ["Ga", 0.3333, 0.6667, 0.4779], ["Ga", 0.3333, 0.1667, 0.4779], ["Ga", 0.5, 0.5, 0.4779], ["Ga", 0.6667, 0.8333, 0.4779], ["Ga", 0.5, 0.0, 0.4779], ["Ga", 0.6667, 0.3333, 0.4779], ["Ga", 0.8333, 0.6667, 0.4779], ["Ga", 0.8333, 0.1667, 0.4779], ["N", 0.1667, 0.6667, 0.4646], ["N", 0.3333, 1.0, 0.4646], ["N", 0.1667, 0.1667, 0.4646], ["N", 0.3333, 0.5, 0.4646], ["N", 0.5, 0.8333, 0.4646], ["N", 0.5, 0.3333, 0.4646], ["N", 0.6667, 0.6667, 0.4646], ["N", 0.8333, 1.0, 0.4646], ["N", 0.6667, 0.1667, 0.4646], ["N", 0.8333, 0.5, 0.4646], ["N", 0.0, 0.8333, 0.4646], ["N", 1.0, 0.3333, 0.4646], ["Ga", 0.1667, 0.6667, 0.4236], ["Ga", 0.3333, 1.0, 0.4236], ["Ga", 0.1667, 0.1667, 0.4236], ["Ga", 0.3333, 0.5, 0.4236], ["Ga", 0.5, 0.8333, 0.4236], ["Ga", 0.5, 0.3333, 0.4236], ["Ga", 0.6667, 0.6667, 0.4236], ["Ga", 0.8333, 1.0, 0.4236], ["Ga", 0.6667, 0.1667, 0.4236], ["Ga", 0.8333, 0.5, 0.4236], ["Ga", 0.0, 0.8333, 0.4236], ["Ga", 1.0, 0.3333, 0.4236], ["N", 0.0, 0.5, 0.4103], ["N", 0.1667, 0.8333, 0.4103], ["N", 0.0, 0.0, 0.4103], ["N", 0.1667, 0.3333, 0.4103], ["N", 0.3333, 0.6667, 0.4103], ["N", 0.3333, 0.1667, 0.4103], ["N", 0.5, 0.5, 0.4103], ["N", 0.6667, 0.8333, 0.4103], ["N", 0.5, 0.0, 0.4103], ["N", 0.6667, 0.3333, 0.4103], ["N", 0.8333, 0.6667, 0.4103], ["N", 0.8333, 0.1667, 0.4103], ["Ga", 0.0, 0.5, 0.3694], ["Ga", 0.1667, 0.8333, 0.3694], ["Ga", 0.0, 0.0, 0.3694], ["Ga", 0.1667, 0.3333, 0.3694], ["Ga", 0.3333, 0.6667, 0.3694], ["Ga", 0.3333, 0.1667, 0.3694], ["Ga", 0.5, 0.5, 0.3694], ["Ga", 0.6667, 0.8333, 0.3694], ["Ga", 0.5, 0.0, 0.3694], ["Ga", 0.6667, 0.3333, 0.3694], ["Ga", 0.8333, 0.6667, 0.3694], ["Ga", 0.8333, 0.1667, 0.3694], ["N", 0.1667, 0.6667, 0.356], ["N", 0.3333, 1.0, 0.356], ["N", 0.1667, 0.1667, 0.356], ["N", 0.3333, 0.5, 0.356], ["N", 0.5, 0.8333, 0.356], ["N", 0.5, 0.3333, 0.356], ["N", 0.6667, 0.6667, 0.356], ["N", 0.8333, 1.0, 0.356], ["N", 0.6667, 0.1667, 0.356], ["N", 0.8333, 0.5, 0.356], ["N", 0.0, 0.8333, 0.356], ["N", 1.0, 0.3333, 0.356], ["H", 0.3333, 1.0, 0.3346], ["H", 0.1667, 0.1667, 0.3346], ["H", 0.3333, 0.5, 0.3346], ["H", 0.5, 0.8333, 0.3346], ["H", 0.6667, 0.6667, 0.3346], ["H", 0.6667, 0.1667, 0.3346], ["H", 0.8333, 0.5, 0.3346], ["H", 0.0, 0.8333, 0.3346], ["H", 1.0, 0.3333, 0.3346], ["Ga", 0.0025, 0.4982, 0.9953], ["Ga", 0.1625, 0.8324, 0.0024], ["Ga", 0.9975, 0.9973, 0.9998], ["Ga", 0.1624, 0.3302, 0.9968], ["Ga", 0.3319, 0.6669, 0.0099], ["Ga", 0.3335, 0.1636, 0.0003], ["Ga", 0.4998, 0.5021, 0.9989], ["Ga", 0.6634, 0.834, 0.002], ["Ga", 0.5005, 0.0028, 0.9999], ["Ga", 0.6738, 0.3349, 0.0012], ["Ga", 0.8266, 0.663, 0.9983], ["Ga", 0.832, 0.1648, 0.9999], ["N", 0.1624, 0.6637, 0.0139], ["N", 0.332, 0.9982, 0.0148], ["N", 0.1654, 0.1661, 0.0123], ["N", 0.3299, 0.4966, 0.0133], ["N", 0.4973, 0.8358, 0.015], ["N", 0.5026, 0.3355, 0.0123], ["N", 0.6636, 0.6665, 0.0137], ["N", 0.8333, 0.9998, 0.0143], ["N", 0.6672, 0.1646, 0.0143], ["N", 0.8406, 0.5044, 0.0123], ["N", 0.9926, 0.8291, 0.0131], ["N", 0.9994, 0.3329, 0.0121], ["Ga", 0.1629, 0.6655, 0.0552], ["Ga", 0.3338, 0.0003, 0.0547], ["Ga", 0.1662, 0.1666, 0.0535], ["Ga", 0.3328, 0.4962, 0.0549], ["Ga", 0.502, 0.8363, 0.0559], ["Ga", 0.5006, 0.3335, 0.0537], ["Ga", 0.6667, 0.6663, 0.0542], ["Ga", 0.8343, 0.001, 0.0545], ["Ga", 0.6673, 0.1664, 0.0545], ["Ga", 0.8355, 0.5014, 0.0534], ["Ga", 0.9978, 0.8328, 0.0541], ["Ga", 0.0002, 0.3338, 0.0531], ["N", 0.0, 0.5, 0.0677], ["N", 0.1667, 0.8333, 0.0677], ["N", 0.0, 0.0, 0.0677], ["N", 0.1667, 0.3333, 0.0677], ["N", 0.3333, 0.6667, 0.0677], ["N", 0.3333, 0.1667, 0.0677], ["N", 0.5, 0.5, 0.0677], ["N", 0.6667, 0.8333, 0.0677], ["N", 0.5, 0.0, 0.0677], ["N", 0.6667, 0.3333, 0.0677], ["N", 0.8333, 0.6667, 0.0677], ["N", 0.8333, 0.1667, 0.0677], ["Ga", 0.0, 0.5, 0.1086], ["Ga", 0.1667, 0.8333, 0.1086], ["Ga", 0.0, 0.0, 0.1086], ["Ga", 0.1667, 0.3333, 0.1086], ["Ga", 0.3333, 0.6667, 0.1086], ["Ga", 0.3333, 0.1667, 0.1086], ["Ga", 0.5, 0.5, 0.1086], ["Ga", 0.6667, 0.8333, 0.1086], ["Ga", 0.5, 0.0, 0.1086], ["Ga", 0.6667, 0.3333, 0.1086], ["Ga", 0.8333, 0.6667, 0.1086], ["Ga", 0.8333, 0.1667, 0.1086], ["N", 0.1667, 0.6667, 0.122], ["N", 0.3333, 1.0, 0.122], ["N", 0.1667, 0.1667, 0.122], ["N", 0.3333, 0.5, 0.122], ["N", 0.5, 0.8333, 0.122], ["N", 0.5, 0.3333, 0.122], ["N", 0.6667, 0.6667, 0.122], ["N", 0.8333, 1.0, 0.122], ["N", 0.6667, 0.1667, 0.122], ["N", 0.8333, 0.5, 0.122], ["N", 0.0, 0.8333, 0.122], ["N", 1.0, 0.3333, 0.122], ["Ga", 0.1667, 0.6667, 0.1629], ["Ga", 0.3333, 1.0, 0.1629], ["Ga", 0.1667, 0.1667, 0.1629], ["Ga", 0.3333, 0.5, 0.1629], ["Ga", 0.5, 0.8333, 0.1629], ["Ga", 0.5, 0.3333, 0.1629], ["Ga", 0.6667, 0.6667, 0.1629], ["Ga", 0.8333, 1.0, 0.1629], ["Ga", 0.6667, 0.1667, 0.1629], ["Ga", 0.8333, 0.5, 0.1629], ["Ga", 0.0, 0.8333, 0.1629], ["Ga", 1.0, 0.3333, 0.1629], ["N", 0.0, 0.5, 0.1763], ["N", 0.1667, 0.8333, 0.1763], ["N", 0.0, 0.0, 0.1763], ["N", 0.1667, 0.3333, 0.1763], ["N", 0.3333, 0.6667, 0.1763], ["N", 0.3333, 0.1667, 0.1763], ["N", 0.5, 0.5, 0.1763], ["N", 0.6667, 0.8333, 0.1763], ["N", 0.5, 0.0, 0.1763], ["N", 0.6667, 0.3333, 0.1763], ["N", 0.8333, 0.6667, 0.1763], ["N", 0.8333, 0.1667, 0.1763], ["Ga", 0.0, 0.5, 0.2172], ["Ga", 0.1667, 0.8333, 0.2172], ["Ga", 0.0, 0.0, 0.2172], ["Ga", 0.1667, 0.3333, 0.2172], ["Ga", 0.3333, 0.6667, 0.2172], ["Ga", 0.3333, 0.1667, 0.2172], ["Ga", 0.5, 0.5, 0.2172], ["Ga", 0.6667, 0.8333, 0.2172], ["Ga", 0.5, 0.0, 0.2172], ["Ga", 0.6667, 0.3333, 0.2172], ["Ga", 0.8333, 0.6667, 0.2172], ["Ga", 0.8333, 0.1667, 0.2172], ["N", 0.1667, 0.6667, 0.2305], ["N", 0.3333, 1.0, 0.2305], ["N", 0.1667, 0.1667, 0.2305], ["N", 0.3333, 0.5, 0.2305], ["N", 0.5, 0.8333, 0.2305], ["N", 0.5, 0.3333, 0.2305], ["N", 0.6667, 0.6667, 0.2305], ["N", 0.8333, 1.0, 0.2305], ["N", 0.6667, 0.1667, 0.2305], ["N", 0.8333, 0.5, 0.2305], ["N", 0.0, 0.8333, 0.2305], ["N", 1.0, 0.3333, 0.2305], ["H", 0.3333, 1.0, 0.2519], ["H", 0.1667, 0.1667, 0.2519], ["H", 0.3333, 0.5, 0.2519], ["H", 0.5, 0.8333, 0.2519], ["H", 0.6667, 0.6667, 0.2519], ["H", 0.6667, 0.1667, 0.2519], ["H", 0.8333, 0.5, 0.2519], ["H", 0.0, 0.8333, 0.2519], ["H", 1.0, 0.3333, 0.2519], ["Pr", 0.2866, 0.5901, 0.9393], ["O", 0.6535, 0.0584, 0.8519], ["O", 0.9993, 0.971, 0.8572], ["O", 0.1408, 0.6031, 0.6812], ["Nb", 0.348, 0.9246, 0.7121], ["Nb", 0.4865, 0.6952, 0.7692], ["N", 0.44, 0.5327, 0.9081], ["O", 0.8557, 0.0547, 0.9088], ["Pr", 0.6831, 0.3885, 0.8765], ["N", 0.821, 0.6979, 0.627], ["O", 0.8405, 0.1474, 0.9612], ["N", 0.6764, 0.2579, 0.7513], ["O", 0.6263, 0.8665, 0.7599], ["O", 0.5981, 0.1506, 0.6789], ["Nb", 0.5054, 0.1331, 0.6441], ["O", 0.3247, 0.2673, 0.755], ["O", 0.3421, 0.1333, 0.6262], ["O", 0.0023, 0.0064, 0.6265], ["O", 0.1439, 0.8432, 0.6244], ["Nb", 0.6403, 0.5898, 0.9318], ["O", 0.7076, 0.7832, 0.9216], ["O", 0.8108, 0.6696, 0.8327], ["N", 0.8833, 0.0202, 0.6736], ["N", 0.87, 0.4348, 0.6973], ["Pr", 0.4051, 0.9398, 0.8749], ["N", 0.464, 0.0087, 0.7448], ["N", 0.5453, 0.3197, 0.7137], ["Nb", 0.8837, 0.035, 0.7123], ["O", 0.5127, 0.0011, 0.6234], ["Nb", 0.1117, 0.661, 0.7664], ["Pr", 0.075, 0.8529, 0.8265], ["O", 0.3733, 0.7044, 0.8662], ["O", 0.1752, 0.1482, 0.6672], ["O", 0.1018, 0.5079, 0.7429], ["N", 0.5659, 0.3898, 0.8207], ["N", 0.7627, 0.1132, 0.7204], ["Nb", 0.4969, 0.6834, 0.6975], ["O", 0.9527, 0.1762, 0.8334], ["O", 0.978, 0.9378, 0.7831], ["O", 0.5587, 0.3723, 0.9232], ["O", 0.3372, 0.6562, 0.6234], ["O", 0.3235, 0.8079, 0.9191], ["Pr", 0.3033, 0.2759, 0.9293], ["Nb", 0.0137, 0.1834, 0.6489], ["Nb", 0.8613, 0.7838, 0.7605], ["O", 0.9668, 0.9798, 0.961], ["O", 0.1994, 0.7802, 0.7268], ["Nb", 0.3887, 0.9489, 0.79], ["O", 0.6861, 0.6604, 0.7772], ["O", 0.6452, 0.8621, 0.9652], ["O", 0.1541, 0.7772, 0.8608], ["O", 0.4432, 0.1511, 0.7869], ["O", 0.2243, 0.3968, 0.8509], ["O", 0.4629, 0.5937, 0.8017], ["Nb", 0.3344, 0.5031, 0.6392], ["O", 0.3025, 0.0761, 0.7192], ["Pr", 0.9324, 0.3225, 0.9227], ["Pr", 0.0994, 0.5489, 0.8568], ["Nb", 0.8049, 0.8321, 0.6475], ["N", 0.4923, 0.019, 0.9606], ["Pr", 0.2757, 0.2851, 0.706], ["O", 0.4566, 0.5977, 0.7346], ["O", 0.3717, 0.0744, 0.9138], ["O", 0.7676, 0.6287, 0.9608], ["O", 0.4477, 0.8217, 0.6978], ["O", 0.9021, 0.4282, 0.8797], ["O", 0.6918, 0.86, 0.6236], ["O", 0.3224, 0.9823, 0.6708], ["N", 0.3633, 0.5208, 0.6799], ["Nb", 0.8121, 0.9744, 0.944], ["Nb", 0.6876, 0.094, 0.7571], ["O", 0.3354, 0.1448, 0.9624], ["Pr", 0.9511, 0.6094, 0.6543], ["Nb", 0.1635, 0.9767, 0.6521], ["Nb", 0.0487, 0.4578, 0.7035], ["O", 0.5873, 0.0067, 0.7971], ["O", 0.9919, 0.4988, 0.6236], ["Nb", 0.7508, 0.047, 0.8229], ["O", 0.4571, 0.1909, 0.863], ["N", 0.6808, 0.2101, 0.9094], ["Nb", 0.3777, 0.5421, 0.8726], ["O", 0.9482, 0.6696, 0.7564], ["O", 0.1701, 0.4876, 0.9005], ["O", 0.7407, 0.6004, 0.8973], ["N", 0.8355, 0.8545, 0.7279], ["O", 0.0476, 0.5019, 0.9583], ["N", 0.2192, 0.1605, 0.8238], ["N", 0.3509, 0.9793, 0.8264], ["Nb", 0.6272, 0.5775, 0.8179], ["O", 0.8451, 0.1352, 0.7819], ["O", 0.0573, 0.162, 0.7309], ["Pr", 0.0885, 0.1796, 0.7795], ["Nb", 0.3177, 0.941, 0.9431], ["O", 0.1636, 0.1983, 0.8898], ["Nb", 0.4069, 0.1917, 0.8264], ["Pr", 0.7741, 0.8088, 0.8749], ["O", 0.1917, 0.8577, 0.7803], ["Nb", 0.4513, 0.1996, 0.7458], ["O", 0.8806, 0.1759, 0.6249], ["O", 0.3429, 0.743, 0.7755], ["O", 0.0565, 0.3092, 0.6833], ["O", 0.7169, 0.3248, 0.9641], ["O", 0.1569, 0.8292, 0.9643], ["O", 0.0059, 0.8487, 0.6706], ["Nb", 0.5782, 0.2137, 0.9381], ["O", 0.068, 0.5948, 0.8015], ["O", 0.6595, 0.7317, 0.6776], ["N", 0.1743, 0.3353, 0.6265], ["O", 0.7297, 0.877, 0.8273], ["Nb", 0.1051, 0.172, 0.8539], ["O", 0.4837, 0.5193, 0.961], ["O", 0.5565, 0.5994, 0.8541], ["Nb", 0.6957, 0.2799, 0.7097], ["O", 0.1812, 0.3443, 0.9586], ["O", 0.6336, 0.2949, 0.6258], ["O", 0.4843, 0.498, 0.6237]]}, "structure_after_r2scan": {"lattice_angstrom": [[9.567, 5.524, 0.0], [-9.567, 5.524, 0.0], [0.0, 0.0, 47.837]], "sites_fractional": [["Ga", 0.9999, 0.4998, 0.5869], ["Ga", 0.1654, 0.8335, 0.5866], ["Ga", 0.0016, 0.0002, 0.5866], ["Ga", 0.1669, 0.3338, 0.5866], ["Ga", 0.3332, 0.6682, 0.5851], ["Ga", 0.3359, 0.1651, 0.5872], ["Ga", 0.5018, 0.5006, 0.5851], ["Ga", 0.6693, 0.8355, 0.5855], ["Ga", 0.5028, 0.9989, 0.5846], ["Ga", 0.668, 0.3329, 0.5873], ["Ga", 0.8318, 0.669, 0.5886], ["Ga", 0.8398, 0.1693, 0.5868], ["N", 0.1671, 0.6688, 0.5731], ["N", 0.3349, 0.9989, 0.573], ["N", 0.1699, 0.1666, 0.5739], ["N", 0.3337, 0.5002, 0.5725], ["N", 0.5021, 0.8331, 0.5727], ["N", 0.5007, 0.3319, 0.5736], ["N", 0.6668, 0.6679, 0.5729], ["N", 0.8371, 0.0024, 0.5729], ["N", 0.6719, 0.1679, 0.5736], ["N", 0.8305, 0.5013, 0.574], ["N", 0.999, 0.8335, 0.5732], ["N", 0.0025, 0.3349, 0.5726], ["Ga", 0.1663, 0.667, 0.5324], ["Ga", 0.3329, 0.9996, 0.5323], ["Ga", 0.1672, 0.1667, 0.5327], ["Ga", 0.333, 0.4996, 0.532], ["Ga", 0.5004, 0.833, 0.5319], ["Ga", 0.5001, 0.3328, 0.5325], ["Ga", 0.6675, 0.667, 0.5323], ["Ga", 0.8344, 0.0009, 0.5322], ["Ga", 0.6683, 0.1676, 0.5325], ["Ga", 0.8327, 0.5006, 0.533], ["Ga", 0.9993, 0.833, 0.5326], ["Ga", 0.0005, 0.3338, 0.5323], ["N", 0.0, 0.5, 0.5188], ["N", 0.1667, 0.8333, 0.5188], ["N", 0.0, 0.0, 0.5188], ["N", 0.1667, 0.3333, 0.5188], ["N", 0.3333, 0.6667, 0.5188], ["N", 0.3333, 0.1667, 0.5188], ["N", 0.5, 0.5, 0.5188], ["N", 0.6667, 0.8333, 0.5188], ["N", 0.5, 0.0, 0.5188], ["N", 0.6667, 0.3333, 0.5188], ["N", 0.8333, 0.6667, 0.5188], ["N", 0.8333, 0.1667, 0.5188], ["Ga", 0.0, 0.5, 0.4779], ["Ga", 0.1667, 0.8333, 0.4779], ["Ga", 0.0, 0.0, 0.4779], ["Ga", 0.1667, 0.3333, 0.4779], ["Ga", 0.3333, 0.6667, 0.4779], ["Ga", 0.3333, 0.1667, 0.4779], ["Ga", 0.5, 0.5, 0.4779], ["Ga", 0.6667, 0.8333, 0.4779], ["Ga", 0.5, 0.0, 0.4779], ["Ga", 0.6667, 0.3333, 0.4779], ["Ga", 0.8333, 0.6667, 0.4779], ["Ga", 0.8333, 0.1667, 0.4779], ["N", 0.1667, 0.6667, 0.4646], ["N", 0.3333, 1.0, 0.4646], ["N", 0.1667, 0.1667, 0.4646], ["N", 0.3333, 0.5, 0.4646], ["N", 0.5, 0.8333, 0.4646], ["N", 0.5, 0.3333, 0.4646], ["N", 0.6667, 0.6667, 0.4646], ["N", 0.8333, 1.0, 0.4646], ["N", 0.6667, 0.1667, 0.4646], ["N", 0.8333, 0.5, 0.4646], ["N", 0.0, 0.8333, 0.4646], ["N", 1.0, 0.3333, 0.4646], ["Ga", 0.1667, 0.6667, 0.4236], ["Ga", 0.3333, 1.0, 0.4236], ["Ga", 0.1667, 0.1667, 0.4236], ["Ga", 0.3333, 0.5, 0.4236], ["Ga", 0.5, 0.8333, 0.4236], ["Ga", 0.5, 0.3333, 0.4236], ["Ga", 0.6667, 0.6667, 0.4236], ["Ga", 0.8333, 1.0, 0.4236], ["Ga", 0.6667, 0.1667, 0.4236], ["Ga", 0.8333, 0.5, 0.4236], ["Ga", 0.0, 0.8333, 0.4236], ["Ga", 1.0, 0.3333, 0.4236], ["N", 0.0, 0.5, 0.4103], ["N", 0.1667, 0.8333, 0.4103], ["N", 0.0, 0.0, 0.4103], ["N", 0.1667, 0.3333, 0.4103], ["N", 0.3333, 0.6667, 0.4103], ["N", 0.3333, 0.1667, 0.4103], ["N", 0.5, 0.5, 0.4103], ["N", 0.6667, 0.8333, 0.4103], ["N", 0.5, 0.0, 0.4103], ["N", 0.6667, 0.3333, 0.4103], ["N", 0.8333, 0.6667, 0.4103], ["N", 0.8333, 0.1667, 0.4103], ["Ga", 0.0, 0.5, 0.3694], ["Ga", 0.1667, 0.8333, 0.3694], ["Ga", 0.0, 0.0, 0.3694], ["Ga", 0.1667, 0.3333, 0.3694], ["Ga", 0.3333, 0.6667, 0.3694], ["Ga", 0.3333, 0.1667, 0.3694], ["Ga", 0.5, 0.5, 0.3694], ["Ga", 0.6667, 0.8333, 0.3694], ["Ga", 0.5, 0.0, 0.3694], ["Ga", 0.6667, 0.3333, 0.3694], ["Ga", 0.8333, 0.6667, 0.3694], ["Ga", 0.8333, 0.1667, 0.3694], ["N", 0.1667, 0.6667, 0.356], ["N", 0.3333, 1.0, 0.356], ["N", 0.1667, 0.1667, 0.356], ["N", 0.3333, 0.5, 0.356], ["N", 0.5, 0.8333, 0.356], ["N", 0.5, 0.3333, 0.356], ["N", 0.6667, 0.6667, 0.356], ["N", 0.8333, 1.0, 0.356], ["N", 0.6667, 0.1667, 0.356], ["N", 0.8333, 0.5, 0.356], ["N", 0.0, 0.8333, 0.356], ["N", 1.0, 0.3333, 0.356], ["H", 0.3333, 1.0, 0.3346], ["H", 0.1667, 0.1667, 0.3346], ["H", 0.3333, 0.5, 0.3346], ["H", 0.5, 0.8333, 0.3346], ["H", 0.6667, 0.6667, 0.3346], ["H", 0.6667, 0.1667, 0.3346], ["H", 0.8333, 0.5, 0.3346], ["H", 0.0, 0.8333, 0.3346], ["H", 1.0, 0.3333, 0.3346], ["Ga", 0.0038, 0.4984, 0.995], ["Ga", 0.1618, 0.8319, 0.0029], ["Ga", 0.9958, 0.996, 0.9998], ["Ga", 0.1628, 0.3304, 0.9956], ["Ga", 0.3316, 0.6665, 0.0099], ["Ga", 0.3301, 0.1622, 0.0003], ["Ga", 0.501, 0.5011, 0.9979], ["Ga", 0.6629, 0.8337, 0.0016], ["Ga", 0.5002, 0.0039, 0.0005], ["Ga", 0.6738, 0.3346, 0.0009], ["Ga", 0.8264, 0.6622, 0.9975], ["Ga", 0.8323, 0.1651, 0.9993], ["N", 0.1622, 0.6632, 0.0142], ["N", 0.3311, 0.9981, 0.0151], ["N", 0.1631, 0.166, 0.0123], ["N", 0.3311, 0.4966, 0.0127], ["N", 0.4974, 0.8359, 0.0149], ["N", 0.5019, 0.3337, 0.012], ["N", 0.6637, 0.6661, 0.0132], ["N", 0.8322, 0.9996, 0.0141], ["N", 0.6683, 0.1653, 0.0143], ["N", 0.8408, 0.5043, 0.0121], ["N", 0.9918, 0.8284, 0.0132], ["N", 0.0002, 0.3327, 0.0118], ["Ga", 0.1627, 0.6654, 0.0552], ["Ga", 0.3336, 0.0004, 0.0548], ["Ga", 0.1657, 0.1666, 0.0533], ["Ga", 0.3328, 0.4958, 0.0544], ["Ga", 0.5022, 0.8364, 0.0557], ["Ga", 0.5005, 0.3333, 0.0534], ["Ga", 0.6668, 0.6662, 0.0537], ["Ga", 0.834, 0.0011, 0.0543], ["Ga", 0.6677, 0.1666, 0.0544], ["Ga", 0.8357, 0.5016, 0.0531], ["Ga", 0.9972, 0.8325, 0.054], ["Ga", 0.0002, 0.3335, 0.0527], ["N", 0.0, 0.5, 0.0677], ["N", 0.1667, 0.8333, 0.0677], ["N", 0.0, 0.0, 0.0677], ["N", 0.1667, 0.3333, 0.0677], ["N", 0.3333, 0.6667, 0.0677], ["N", 0.3333, 0.1667, 0.0677], ["N", 0.5, 0.5, 0.0677], ["N", 0.6667, 0.8333, 0.0677], ["N", 0.5, 0.0, 0.0677], ["N", 0.6667, 0.3333, 0.0677], ["N", 0.8333, 0.6667, 0.0677], ["N", 0.8333, 0.1667, 0.0677], ["Ga", 0.0, 0.5, 0.1086], ["Ga", 0.1667, 0.8333, 0.1086], ["Ga", 0.0, 0.0, 0.1086], ["Ga", 0.1667, 0.3333, 0.1086], ["Ga", 0.3333, 0.6667, 0.1086], ["Ga", 0.3333, 0.1667, 0.1086], ["Ga", 0.5, 0.5, 0.1086], ["Ga", 0.6667, 0.8333, 0.1086], ["Ga", 0.5, 0.0, 0.1086], ["Ga", 0.6667, 0.3333, 0.1086], ["Ga", 0.8333, 0.6667, 0.1086], ["Ga", 0.8333, 0.1667, 0.1086], ["N", 0.1667, 0.6667, 0.122], ["N", 0.3333, 1.0, 0.122], ["N", 0.1667, 0.1667, 0.122], ["N", 0.3333, 0.5, 0.122], ["N", 0.5, 0.8333, 0.122], ["N", 0.5, 0.3333, 0.122], ["N", 0.6667, 0.6667, 0.122], ["N", 0.8333, 1.0, 0.122], ["N", 0.6667, 0.1667, 0.122], ["N", 0.8333, 0.5, 0.122], ["N", 0.0, 0.8333, 0.122], ["N", 1.0, 0.3333, 0.122], ["Ga", 0.1667, 0.6667, 0.1629], ["Ga", 0.3333, 1.0, 0.1629], ["Ga", 0.1667, 0.1667, 0.1629], ["Ga", 0.3333, 0.5, 0.1629], ["Ga", 0.5, 0.8333, 0.1629], ["Ga", 0.5, 0.3333, 0.1629], ["Ga", 0.6667, 0.6667, 0.1629], ["Ga", 0.8333, 1.0, 0.1629], ["Ga", 0.6667, 0.1667, 0.1629], ["Ga", 0.8333, 0.5, 0.1629], ["Ga", 0.0, 0.8333, 0.1629], ["Ga", 1.0, 0.3333, 0.1629], ["N", 0.0, 0.5, 0.1763], ["N", 0.1667, 0.8333, 0.1763], ["N", 0.0, 0.0, 0.1763], ["N", 0.1667, 0.3333, 0.1763], ["N", 0.3333, 0.6667, 0.1763], ["N", 0.3333, 0.1667, 0.1763], ["N", 0.5, 0.5, 0.1763], ["N", 0.6667, 0.8333, 0.1763], ["N", 0.5, 0.0, 0.1763], ["N", 0.6667, 0.3333, 0.1763], ["N", 0.8333, 0.6667, 0.1763], ["N", 0.8333, 0.1667, 0.1763], ["Ga", 0.0, 0.5, 0.2172], ["Ga", 0.1667, 0.8333, 0.2172], ["Ga", 0.0, 0.0, 0.2172], ["Ga", 0.1667, 0.3333, 0.2172], ["Ga", 0.3333, 0.6667, 0.2172], ["Ga", 0.3333, 0.1667, 0.2172], ["Ga", 0.5, 0.5, 0.2172], ["Ga", 0.6667, 0.8333, 0.2172], ["Ga", 0.5, 0.0, 0.2172], ["Ga", 0.6667, 0.3333, 0.2172], ["Ga", 0.8333, 0.6667, 0.2172], ["Ga", 0.8333, 0.1667, 0.2172], ["N", 0.1667, 0.6667, 0.2305], ["N", 0.3333, 1.0, 0.2305], ["N", 0.1667, 0.1667, 0.2305], ["N", 0.3333, 0.5, 0.2305], ["N", 0.5, 0.8333, 0.2305], ["N", 0.5, 0.3333, 0.2305], ["N", 0.6667, 0.6667, 0.2305], ["N", 0.8333, 1.0, 0.2305], ["N", 0.6667, 0.1667, 0.2305], ["N", 0.8333, 0.5, 0.2305], ["N", 0.0, 0.8333, 0.2305], ["N", 1.0, 0.3333, 0.2305], ["H", 0.3333, 1.0, 0.2519], ["H", 0.1667, 0.1667, 0.2519], ["H", 0.3333, 0.5, 0.2519], ["H", 0.5, 0.8333, 0.2519], ["H", 0.6667, 0.6667, 0.2519], ["H", 0.6667, 0.1667, 0.2519], ["H", 0.8333, 0.5, 0.2519], ["H", 0.0, 0.8333, 0.2519], ["H", 1.0, 0.3333, 0.2519], ["Pr", 0.2984, 0.5964, 0.9393], ["O", 0.6983, 0.1863, 0.8451], ["O", 0.0162, 0.9936, 0.8559], ["O", 0.1454, 0.6116, 0.6816], ["Nb", 0.3616, 0.937, 0.7122], ["Nb", 0.5037, 0.7124, 0.7705], ["N", 0.4532, 0.5378, 0.9078], ["O", 0.8604, 0.0452, 0.9081], ["Pr", 0.6923, 0.3754, 0.8765], ["N", 0.8258, 0.6999, 0.6276], ["O", 0.8433, 0.1463, 0.9607], ["N", 0.6838, 0.2731, 0.7513], ["O", 0.6495, 0.8829, 0.764], ["O", 0.5998, 0.152, 0.6796], ["Nb", 0.5069, 0.1333, 0.6446], ["O", 0.3353, 0.28, 0.7555], ["O", 0.3439, 0.135, 0.6261], ["O", 0.0092, 0.011, 0.6266], ["O", 0.147, 0.8446, 0.6249], ["Nb", 0.6498, 0.5882, 0.9296], ["O", 0.7129, 0.7819, 0.9217], ["O", 0.8288, 0.7047, 0.8302], ["N", 0.8893, 0.0248, 0.6738], ["N", 0.8731, 0.4441, 0.6965], ["Pr", 0.3898, 0.942, 0.8768], ["N", 0.4783, 0.0206, 0.7447], ["N", 0.5483, 0.3296, 0.713], ["Nb", 0.8964, 0.0497, 0.7127], ["O", 0.513, 0.0008, 0.6238], ["Nb", 0.1233, 0.6773, 0.7669], ["Pr", 0.0921, 0.8765, 0.8261], ["O", 0.3843, 0.7232, 0.8678], ["O", 0.1787, 0.1533, 0.6676], ["O", 0.1042, 0.5211, 0.7425], ["N", 0.5839, 0.4039, 0.8242], ["N", 0.7713, 0.1228, 0.7211], ["Nb", 0.5019, 0.69, 0.6976], ["O", 0.9809, 0.211, 0.8329], ["O", 0.9822, 0.9479, 0.7847], ["O", 0.5677, 0.3679, 0.9219], ["O", 0.3402, 0.6579, 0.6237], ["O", 0.3242, 0.813, 0.9209], ["Pr", 0.3189, 0.2834, 0.9285], ["Nb", 0.015, 0.188, 0.6497], ["Nb", 0.8679, 0.7967, 0.7613], ["O", 0.9586, 0.9682, 0.9615], ["O", 0.2143, 0.7935, 0.7276], ["Nb", 0.4033, 0.9621, 0.7908], ["O", 0.6944, 0.6684, 0.7774], ["O", 0.6415, 0.8581, 0.9647], ["O", 0.1579, 0.7902, 0.8625], ["O", 0.4514, 0.1623, 0.7873], ["O", 0.2466, 0.4177, 0.8506], ["O", 0.4797, 0.6115, 0.8031], ["Nb", 0.3383, 0.5054, 0.6398], ["O", 0.3094, 0.0851, 0.7204], ["Pr", 0.9513, 0.3258, 0.9225], ["Pr", 0.1136, 0.5647, 0.8584], ["Nb", 0.8089, 0.8341, 0.6479], ["N", 0.4916, 0.0213, 0.9615], ["Pr", 0.2864, 0.2929, 0.7063], ["O", 0.4735, 0.6182, 0.735], ["O", 0.3766, 0.0817, 0.9147], ["O", 0.7725, 0.6264, 0.9599], ["O", 0.4548, 0.83, 0.6973], ["O", 0.9189, 0.4336, 0.8818], ["O", 0.6985, 0.8633, 0.6237], ["O", 0.3257, 0.9916, 0.6711], ["N", 0.3658, 0.5233, 0.6807], ["Nb", 0.8105, 0.9709, 0.9437], ["Nb", 0.7012, 0.1129, 0.7579], ["O", 0.3154, 0.1339, 0.9628], ["Pr", 0.9607, 0.6198, 0.6552], ["Nb", 0.1663, 0.9833, 0.652], ["Nb", 0.0514, 0.4659, 0.7036], ["O", 0.6039, 0.029, 0.7974], ["O", 0.9875, 0.4982, 0.6238], ["Nb", 0.7727, 0.1056, 0.8242], ["O", 0.4501, 0.194, 0.8647], ["N", 0.6908, 0.2015, 0.9098], ["Nb", 0.394, 0.5619, 0.8729], ["O", 0.9606, 0.6888, 0.7574], ["O", 0.1868, 0.501, 0.9], ["O", 0.7484, 0.5995, 0.8957], ["N", 0.8451, 0.8705, 0.7284], ["O", 0.0565, 0.5023, 0.9584], ["N", 0.2369, 0.1796, 0.8234], ["N", 0.3608, 0.9872, 0.8267], ["Nb", 0.6408, 0.5916, 0.8191], ["O", 0.8624, 0.1652, 0.7829], ["O", 0.0695, 0.1772, 0.7311], ["Pr", 0.0986, 0.1888, 0.7807], ["Nb", 0.3159, 0.9465, 0.9446], ["O", 0.1616, 0.2186, 0.8912], ["Nb", 0.4225, 0.2068, 0.8272], ["Pr", 0.7953, 0.8275, 0.8754], ["O", 0.2053, 0.8739, 0.7801], ["Nb", 0.4596, 0.2113, 0.7461], ["O", 0.8834, 0.1782, 0.625], ["O", 0.3577, 0.7573, 0.7761], ["O", 0.0553, 0.3123, 0.6835], ["O", 0.719, 0.3239, 0.9643], ["O", 0.157, 0.8233, 0.965], ["O", 0.0105, 0.8546, 0.671], ["Nb", 0.5878, 0.2106, 0.9373], ["O", 0.0836, 0.6107, 0.8021], ["O", 0.6646, 0.7357, 0.6776], ["N", 0.1789, 0.3378, 0.6267], ["O", 0.7306, 0.9438, 0.841], ["Nb", 0.1221, 0.1951, 0.8542], ["O", 0.487, 0.5108, 0.9598], ["O", 0.5768, 0.631, 0.8539], ["Nb", 0.6986, 0.2887, 0.7095], ["O", 0.1855, 0.3442, 0.9573], ["O", 0.6331, 0.294, 0.6258], ["O", 0.4874, 0.5003, 0.6239]]}, "definitions": "The barrier for holes is the channel's valence edge less the insulator's, and that for electrons is the insulator's conduction edge less the channel's. By our own rule, the glass's valence edge passes over one filled level for every 20 anions, which in oxides usually puts it 0.2 to 0.7 eV under the highest, and with nitrogen can put it further. Its conduction edge passes over up to as many empty levels that are spread over fewer than ten atoms.", "run_times": ["r²SCAN and HSE06 on the channel's crystal in our DFT code (4 atoms): 11 s on 16 vCPUs (Intel Xeon).", "melt, quench and vibrations of the glass with PET-MAD, 6 runs (99 atoms): 1,165 to 1,308 s each on 4 vCPUs (Intel Xeon).", "r²SCAN relaxation of the glass in our DFT code, 6 runs (99 atoms): 450 to 1,407 s each on 16 vCPUs (Intel Xeon).", "levels of the glass in our DFT code, once with HSE06 and twice with dielectric-dependent PBE0, 6 runs (99 atoms): 396 to 777 s each on 16 vCPUs (Intel Xeon).", "melt and quench of the insulator on the channel with PET-MAD, 10 runs (284 atoms): 642 to 2,291 s each on 16 vCPUs (AMD EPYC, Intel Xeon).", "r²SCAN relaxation of the stack in our DFT code, 10 runs (374 atoms): 693 to 1,370 s each on 16 vCPUs (Intel Xeon)."]}